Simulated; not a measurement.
{"formula": "Cu3Sn", "space_group": "Fm-3m", "property": "Raman spectrum", "method": {"name": "harmonic modes at Γ, from force constants by perturbation theory in r²SCAN", "program": "The DFT code, with our own scripts for the modes and their symmetries", "known_error": "In our tests on 8 metals, half of 23 measured Raman lines were met within 2.1%, but three were 13 to 15% off."}, "notes": ["The lines' areas aren't calculated.", "The k-points can move a metal's low modes far: in our tests a denser mesh raised one by half in one metal, and made a large imaginary one real in another.", "The values leave out spin–orbit coupling.", "The remaining notes are on the crystal's structure and ground state.", "r²SCAN puts grey tin, the reference for Sn, about 0.1 eV per atom too far below white tin, the metal (against the real difference in Mehl et al., arXiv:2010.07168). So a metal's formation energy can be about 0.1 eV too high for each Sn atom, as our fit to measured intermetallics also finds, with a wide scatter. That changes its energy above the hull only where elemental Sn is a competing phase."], "caution": "Some of these results are doubtful; see the notes after them.", "structure": {"cell": {"a": 6.082}, "sites": [["Cu", "4a", 0, 0, 0], ["Cu", "8c", 0.25, 0.25, 0.25], ["Sn", "4b", 0.5, 0.5, 0.5]], "relaxed_in": "r²SCAN", "starting_structure": "a calculated one from the Materials Project"}, "values": {"lines_allowed_by_symmetry": 1, "strongest_line_cm-1": 130, "strongest_line_percent_of_area": null, "strongest_line_efficiency_1e-9_per_cm_per_sr": null, "total_efficiency_1e-9_per_cm_per_sr": null, "lines": [{"frequency_cm-1": 130, "symmetry": "T2g", "kinetic_energy_and_motion": "Cu 100%"}], "optical_modes_by_where_symmetry_allows_them": {"Raman": "T2g", "infrared": "2T1u"}}, "ground_state": {"method": "r²SCAN", "program": "dft", "energy_above_hull_meV_per_atom": 89, "magnetic_order": "none"}, "notes_on_the_results": {"notes": ["In r²SCAN the crystal has no gap, so any laser would be in resonance.", "Its harmonic spectrum, by frozen waves, has a mode of 56i cm⁻¹ at X, so the crystal may distort at 0 K, and all of this is for the undistorted structure.", "The remaining notes are on the crystal's structure and ground state.", "Another structure of this formula, one from the Materials Project in space group P6_3/mmc, lies 62 meV per atom below the crystal."]}, "run_times": {"this_property": ["r²SCAN DFPT Γ-point phonons with their ground state (4 atoms, 15×15×15 k-mesh): 2.3 min on 16 vCPUs (AMD EPYC)."]}}